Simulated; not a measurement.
{"formula": "BaCaMgIn", "space_group": "F-43m", "property": "Bader charges", "method": {"name": "r²SCAN, with Bader's analysis of the density", "program": "our DFT code", "known_error": "In our tests on over 100 crystals, our DFT code's and VASP's mean charges of an element differed by 0.01 e in the median, and by about 0.3 e at most, in perchlorates, where our DFT code's match a calculation with all the electrons."}, "notes": ["A Bader charge is not an oxidation state: in a salt it's usually smaller, and in an alloy it also counts how the atoms share the space.", "Our own script averages the atoms' charges, and gives any maximum of the density on a bond between two like atoms of a non-metal or metalloid to those atoms.", "Electrons between the atoms, as in an electride, count as an atom's unless the density has a maximum there."], "structure": {"cell": {"a": 8.198}, "sites": [["Ba", "4a", 0, 0, 0], ["Ca", "4b", 0.5, 0.5, 0.5], ["Mg", "4c", 0.25, 0.25, 0.25], ["In", "4d", 0.75, 0.75, 0.75]], "relaxed_in": "r²SCAN", "starting_structure": "a calculated one from the Alexandria database"}, "values": {"mean_charges_e": {"Ba": 0.96, "Ca": 1.29, "Mg": -0.49, "In": -1.76}, "mean_basin_volumes_Å3": {"Ba": 31.2, "Ca": 18.3, "Mg": 36.1, "In": 52.1}}, "ground_state": {"method": "r²SCAN", "program": "our DFT code", "energy_above_hull_meV_per_atom": 65, "magnetic_order": "none"}, "run_times": {"this_property": ["Our DFT code, r²SCAN single point with Bader charges (4 atoms, 12×12×12 k-mesh): 12 s on 4 vCPUs (AMD EPYC)."]}}